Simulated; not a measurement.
{"film": "amorphous InGaZnO₄ (cooled at 3 K/ps)", "defect": "an oxygen vacancy", "method": "Plane-wave PAW DFT in VASP 6.6.1, with the potentials In_d, Ga_d_GW, Zn, O and H, at 450 eV, in a periodic amorphous cell of about 72 metal atoms, made self-consistent at the one k-point (¼, ¼, ¼). Each run begins with a rough one in PBEsol, which in a charged cell gives a BRMIX warning, as it starts from neutral atoms. Every run is a single point at a structure that r²SCAN relaxed in our DFT code, in a cell that a learned potential had quenched. A defect's structure is a minimum from a search about one site. It needn't be the lowest there, nor its charge the stable one. The cell has one defect for about 100 O, and a uniform background cancels any charge. Its O are matched to the perfect film's by the least movement, which also names any vacant site, and a distance from the defect is from the nearest of that site and its H. r²SCAN and LAK are meta-GGAs, and HSE06 is a screened hybrid. A shift is a core electron's binding energy, as XPS sees it, less its element's mean in the perfect cell. An initial-state shift has no hole, and is that of the depth of r²SCAN's 1s level, for the metals too. A shift with the hole comes from the cost in total energy of taking an electron from one atom's O 1s, In 3d, Ga 2p or Zn 2p shell and out of the cell, while the valence electrons relax, without spin, and the atoms and the other core electrons are held. That cost less the 1s level's depth is set against its mean over eight O, or two atoms of that metal, drawn at random from the perfect cell, and the difference is added to the initial-state shift. A defect's cell is aligned with the perfect one on the levels of the half of the atoms that lie furthest from the defect. The atoms described are any hydroxyl's O, the nearest metal to any H on metal and, where electrons are trapped, the nearby metal or pair of metals whose spheres gain most s electrons in r²SCAN. Beside an H, those must also match the metals that hold the electrons in our DFT code. If that leaves no O or no metal, the most changed one is added, which is that within 4 Å whose 1s level the defect moves most, up or down. In, Ga and Zn count as bonded to O within 2.65, 2.35 and 2.5 Å, and to H within 2.45, 2.2 and 2.25, and H to O within 1.3.", "film's_making": "The film is modelled by 8 cubic, periodic and stoichiometric cells of 168 atoms, with no surface and no hydrogen of their own. A learned potential cooled each from a melt, at 3 K/ps from 1,900 to 700 K, at no pressure. r²SCAN relaxed the cells to zero pressure, though a cube keeps a shear stress of about 1 GPa, and aged them: it put a vacancy (neutral, and +2) or a proton at each O, or a hydride beside each metal atom, relaxed, undid that and relaxed again, and kept any form that was over 0.04 eV lower with no O–O or metal–metal bond. A wider search can still find lower ones. A sputtered or ALD film isn't made so, and its structure may differ.", "known_errors": "An initial-state shift can have the wrong sign beside a defect: in our first 450 or so defects, r²SCAN's hole added 0.4 to 1.0 eV at a hydroxyl, and took 0.3 to 1.0 eV from a metal with trapped electrons, 0.2 ± 0.1 from a hydride's metal and 0.1 ± 0.2 from an O beside a vacancy. Beside a charged defect that was alone, with no free carriers, the shifts would be roughly 0.2 eV higher for each positive charge and lower for each negative one, which can be 100% of them, and that isn't added. The few drawn atoms leave the zero of the shifts with a hole unsure by about 0.04 eV, or 8% of a shift of 0.5 eV. In five defects' cells, a cutoff of 600 eV or four k-points moved r²SCAN's shifts by at most 0.01 eV, or 2% of their mean size. Between gases, such shifts were within about 5% of those of PySCF with all electrons, though each metal had only two or three gases. No larger cell was tried, and no second code has repeated a film.", "lab_check": "Against hydroxyls' measured O 1s shifts in eight crystalline hydroxides and oxyhydroxides, r²SCAN's were 14% (0.16 eV) off on average, mostly too small, which passes our bar of 25%. LAK's and HSE06's were 12% off. In amorphous InGaZnO₄, ZnGa₂O₄ and ZnAl₂O₄, seven separations of O 1s from a metal's line, less the same in that metal's own oxide, were 92% (0.23 eV) off in r²SCAN, which misses that bar, though the sources themselves scatter by 0.1 to 0.3 eV. The shifts of metal–metal bonds in GaSe and InSe had the right sign and were 33% too small, but are too few for a test. No shift at a vacancy or a hydride was checked.", "series": "XPS shifts: oxygen vacancies in amorphous InGaZnO₄ (cooled at 3 K/ps)", "cell": {"name": "cell 8, site 156", "atoms_with_no_defect": "In24 Ga24 Zn24 O96", "side_Å": 12.8, "film's_density_g/cm³": 5.88}, "charge": "+2", "metals_about_the_vacant_site_in_the_perfect_film": "In2Ga2", "atoms_within_4_Å_of_the_defect_or_described_below,_by_their_numbers_in_this_cell,_xyz_in_Å": "the vacant site: 0.00 0.00 0.00; O 101: -0.39 1.19 1.44; Ga 36: 1.49 1.11 0.78; Ga 26: 0.91 -0.80 -1.92; O 95: 2.13 0.50 -0.96; O 134: 1.64 -0.54 1.74; In 2: -1.14 2.11 -0.68; In 18: -0.43 -0.73 2.37; O 117: 0.13 0.98 -2.44; O 109: -0.71 -1.77 -1.84; O 84: 0.87 2.73 -0.23; O 160: -0.27 -2.58 1.38; Ga 33: -1.06 -2.75 -0.27; O 138: 1.90 -2.14 -0.87; O 112: -2.79 0.91 -0.93; Ga 28: 1.87 2.01 -2.05; Zn 60: 2.10 -2.49 1.16; O 100: 3.07 1.75 1.50; O 143: -2.55 -1.26 2.68; O 164: -2.87 -2.75 -0.12; Zn 69: -0.54 2.70 2.88", "atoms": [{"line": "O 1s of atom 101", "is": "the most changed O within 4 Å", "neighbours_(and_how_many_O_each_metal_has)": "Ga at 2.00 Å (5 O), Zn at 2.10 Å (4 O), In at 2.14 Å (5 O), In at 2.43 Å (6 O)", "from_the_defect_Å": 1.91, "in_the_perfect_film": "Zn at 1.97 Å (4 O), In at 2.10 Å (6 O), In at 2.27 Å (5 O), In at 2.45 Å (6 O)", "moved_from_there_Å": 1.22, "initial-state_shift_in_r²SCAN_eV": 0.55, "of_which_the_change_from_the_perfect_film_eV": 0.71, "shift_with_the_hole_eV": {"r²SCAN": 0.29, "LAK": 0.33, "HSE06": 0.31}}, {"line": "Ga 2p of atom 28", "is": "the most changed metal within 4 Å", "neighbours": "O at 1.88, 1.90, 1.92, 2.06 and 2.19 Å; nearest metal In at 2.95 Å", "from_the_defect_Å": 3.43, "in_the_perfect_film": "O at 1.84, 1.84, 1.87 and 1.91 Å; nearest metal In at 2.88 Å", "moved_from_there_Å": 0.37, "initial-state_shift_in_r²SCAN_eV": 0.77, "of_which_the_change_from_the_perfect_film_eV": 0.49, "shift_with_the_hole_eV": {"r²SCAN": 0.68, "LAK": 0.7, "HSE06": 0.72}}], "other_atoms_within_4_Å": {"columns": "the atom (and its neighbours), its distance from the defect in Å, its initial-state shift in r²SCAN, and the change in that from the perfect film, in eV", "rows": ["Ga 36 (5 O) 2.01 0.23 0.22", "Ga 26 (5 O, was 6 O) 2.27 0.52 0.30", "O 95 (InGa3) 2.39 0.46 0.14", "O 134 (In2GaZn) 2.45 -0.13 -0.19", "In 2 (6 O, was 5 O) 2.49 0.21 0.48", "In 18 (5 O, was 6 O) 2.52 0.31 0.27", "O 117 (InGa3, was Ga3) 2.63 0.80 0.57", "O 109 (InGa2) 2.65 0.57 0.32", "O 84 (InGa3, was InGa2) 2.87 0.78 0.58", "O 160 (In2GaZn) 2.94 0.43 0.15", "Ga 33 (4 O) 2.96 0.19 0.03", "O 138 (In2GaZn) 2.99 0.08 0.07", "O 112 (InGaZn) 3.08 0.07 0.11", "Zn 60 (6 O) 3.46 -0.37 -0.23", "O 100 (In2GaZn) 3.84 0.00 0.08", "O 143 (In2GaZn) 3.90 0.58 0.49", "O 164 (InGa2) 3.98 -0.08 0.13", "Zn 69 (4 O) 3.99 0.15 0.27"]}, "initial-state_shifts_in_r²SCAN_of_the_cell's_95_O": {"mean_change_from_the_perfect_film_of_the_12_within_4_Å_eV": 0.26, "greatest_eV": {"here": 0.94, "at_the_same_sites_in_the_perfect_film": 0.76}, "number_over_+0.8_eV": {"here": 2, "at_the_same_sites_in_the_perfect_film": 0}}, "rough_addition_to_the_shifts_beside_the_defect_if_it_were_alone,_with_no_background_or_free_carriers,_as_a_point_charge_in_the_film's_calculated_static_permittivity_eV": 0.41, "mean_seconds_for_one_hole_on_16_vCPUs,_with_the_last_two_starting_from_r²SCAN's_orbitals": {"the start in PBEsol": 266, "r²SCAN": 486, "LAK": 542, "HSE06": 2774}, "run_times": ["r²SCAN ground state, with core levels and field gradients, in VASP, 2 runs (167 to 168 atoms): 680 to 799 s each on 16 vCPUs (AMD EPYC, Intel Xeon).", "single points with a core hole in r²SCAN, then LAK, then HSE06, in VASP, 2 runs (167 atoms): 3,674 to 4,468 s each on 16 vCPUs (AMD EPYC, Intel Xeon).", "LAK ground state, with core levels and field gradients, in VASP (167 atoms): 1,121 s on 16 vCPUs (AMD EPYC).", "HSE06 ground state, with core levels and field gradients, in VASP (167 atoms): 4,330 s on 16 vCPUs (Intel Xeon)."]}